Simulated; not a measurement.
{"formula": "La4IrPTe2", "space_group": "P2/m", "property": "optical response and colour of a metal", "method": {"name": "r²SCAN+rVV10", "program": "dft", "known_error": "In our tests on 21 metals, its reflectance near 633 nm missed the measured one by 4 percentage points in the median, but by 19 to 28 in copper, TiN and AuAl₂, and in an earlier test by 38 in VN."}, "notes": ["The spectrum is that of independent particles, without local fields or spin–orbit coupling. The free electrons' damping isn't calculated, but taken as 0.1 eV. The transitions between bands are smeared by 0.1 eV, and their lifetimes, which would smooth peaks and dips, are left out.", "A reflectance is a flat surface's at normal incidence, and the colour is that of its mirror reflection in daylight. They and ε are means over polarisations. The film is free-standing and has that mean ε, and the sunlight is AM1.5G. The sphere is far smaller than the wavelength, and a value for a range is a mean over photon energy.", "r²SCAN+rVV10 misplaces the f levels of La, so the transitions from or to them are unreliable.", "The lowest plasmon is taken as the first energy at which ε₁ rises through zero with an ε₂ under 2, or under 5 if that zero is sharp. The strongest peak of energy loss can lie far higher."], "values": {"unscreened_plasma_energy_of_free_electrons_eV": 2.1, "least_unscreened_plasma_energy_over_polarisations_eV": 1.61, "polarisation_of_plasmon_and_onset": "in the direction in which the crystal conducts best", "lowest_plasmon_eV": 0.99, "interband_onset_eV": null, "width_of_clear_window_above_plasmon_eV": 0.0, "reflectance_percent": {"450 nm": 38, "550 nm": 38, "633 nm": 33, "650 nm": 32}, "permittivity_at_633_nm": {"ε1": 13, "ε2": 3.6}, "interband_ε2": {"0.5 eV": 22, "0.75 eV": 7.1, "1 eV": 3.1, "1.25 eV": 2.8, "1.5 eV": 2.1, "2 eV": 4.0, "3 eV": 10, "5 eV": 9.7}, "colour_CIELAB": {"L*": 67, "a*": -4, "b*": -1, "C*": 5}, "sunlight_absorbed_by_an_opaque_piece_percent": 66, "daylight_through_a_10_nm_film_percent": 41, "width_of_hyperbolic_range_eV": 0.1, "absorption_of_a_small_sphere_in_water_um2_per_um3": {"400 to 700 nm": 8.1, "700 to 1350 nm": 5.5}, "mean_interband_ε2_from_800_to_2500_nm": 5.9}, "structure": {"cell": {"a": 7.527, "b": 4.342, "c": 7.842, "beta": 107.46}, "sites": [["La", "2m", 0.2471, 0, 0.7917], ["La", "2n", 0.2385, 0.5, 0.2162], ["Ir", "1a", 0, 0, 0], ["P", "1e", 0.5, 0.5, 0], ["Te", "1f", 0, 0.5, 0.5], ["Te", "1g", 0.5, 0, 0.5]], "relaxed_in": "r²SCAN+rVV10", "starting_structure": "a calculated one from the Alexandria database"}, "ground_state": {"method": "r²SCAN+rVV10", "program": "dft", "energy_above_hull_meV_per_atom": 35, "magnetic_order": "none"}, "notes_on_the_results": {"notes": ["The free electrons' plasma energy is 2.10 eV (2.3 at 39° from a, 2.3 along b and 1.6 at 21° from c). The plasmon is given for light polarised in the direction in which the crystal conducts best. With the transitions between bands, the lowest plasmon lies at 0.99 eV, where that polarisation's ε₁ rises through zero and ε₂, with the free electrons' part, is 2.3. With such a loss a zero counts only if its width is under a fifth of its energy, and this one's width is 0.15 eV, which depends on the assumed damping.", "Up to 8 eV, the mean ε₂ of the transitions between bands has a local peak of 13 at 3.8 eV. For light polarised in the direction in which the crystal conducts best, the ε₂ of the transitions between bands is already over 1 at 0.3 eV, the lowest energy that is looked at, so no onset is given. It is over 1 at the plasmon, so no clear window, in which it would stay under 1, opens there.", "At 633 nm, depending on the polarisation, the reflectance runs from 29 to 36%, a contrast of 6 points by the unrounded values.", "Between 0.5 and 5 eV, a small sphere of it in water absorbs with its most prominent peak at 0.92 eV, where its cross-section for each volume is 17 μm² per μm³ and ε is −3.0 + 2.7i for the polarisation that absorbs most. By 5 eV that cross-section has risen further, to 44. The sphere's plasmon needs ε₁ near −3.5 and a small ε₂.", "From 0.83 eV to 0.93 eV the crystal is hyperbolic: ε₁ is negative for one polarisation and positive for another, and in both larger in size than ε₂. The loss matters least at 0.88 eV, where ε is −4.7 + 3.2i at 52° from a and 5.5 + 3.6i at 35° from c. Its lower end is set by the positive ε₁, and just beyond it ε is 4.3 + 4.4i at 35° from c. Its upper end is set by the negative ε₁, and just beyond it ε is −2.3 + 2.6i at 52° from a."]}, "run_times": {"this_property": ["r²SCAN+rVV10 single point with independent-particle optics (8 atoms, 240 k-points, 120-point k-mesh for the optics, 170 bands, k·p interpolation between the k-points): 45 s on 16 vCPUs (AMD EPYC)."]}}